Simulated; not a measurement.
{"subject": "A step of wet etching: the Si–Si bond of Si(OH)₃–SiH₂SiH₃, attacked in water by OH⁻, with 3 further water molecules", "context": "The cluster is a free molecule that stands for one site of silicon, with no lattice to hold it. The etchant is met in TMAH, KOH and ammonia baths. Clusters and etchants are crossed systematically, so this needn't be a workable etch, and one step's rate isn't a film's etch rate.", "cluster_smiles": "O[Si:1](O)(O)[SiH2:2][SiH3]", "etchant_smiles": "[OH-:3]", "numbered_atoms": "1 is the centre, 2 leaves it, and 3 or an atom like it attacks. Protons on N, O, S and halogens are free to move, so the names are of the starting forms.", "total_charge": -1, "method": {"search": "A learned potential (OrbMol-v2), with a correction for the solvent that we fitted to DFT, searched at random for the complexes, intermediates and saddles, with protons passing directly or by way of the other molecules. It kept only paths on which the named etchant breaks the named bond, though a water may bind the centre too, and which leave the cluster's other bonds whole. So an attack by another of the molecules, on another bond or on a capping group may be faster. Most of that search ran on a quicker network that we taught to copy the potential, which then refined the lowest. All structures are closed shells, so no path by way of radicals, or of the solid's own electrons and holes, was searched.", "structures_and_vibrations": "B3LYP-D4 in PySCF, in a C-PCM continuum of water with SMD's radii (but at least 2 Å for metals), then converged the lowest candidates, followed each saddle downhill to both its ends by relaxations in short steps, and gave the vibrations, by differences of its forces. Its basis is def2-SVP on H to F, and def2-TZVP on heavier atoms without the main groups' f functions, with diffuse functions on N, chalcogens and halogens. Every structure, vibration and energy here is from DFT or beyond. ", "energies": "Final energies are single points by PySCF, in the def2-TZVPD basis with density fitting, in SMD's continuum of water at 25 °C, with SMD18's radii for Br and I and at least 2 Å for each metal. Elements past Kr have def2's scalar-relativistic core potentials, and there is no other relativity, no spin–orbit coupling and no counterpoise correction. The second continuum is C-PCM, with 1.2 times the van der Waals radii (1.32 Å for H, and at least 2.4 Å for metals) and no surface tensions. The values in a vacuum are on the same structures. There most ions with two or more negative charges don't bind their last electrons, which only the basis holds in. CCSD(T) is a composite estimate of its basis limit in a vacuum, with ωB97M-V's solvation energy added: Hartree–Fock in quadruple zeta, MP2's correlation extrapolated from triple and quadruple zeta (both by PySCF), and Psi4's DLPNO-CCSD(T) less its local MP2 in triple zeta, with its normal cut-offs, but for a tight one on pairs and looser ones on triples. The bases are jun-cc-pV(n+d)Z for H, B to F and Al to Cl, cc-pwCVnZ for the d block, and aug-cc-pwCVnZ less its highest diffuse shell for the heavier p block, with core potentials from Cu on. The d block's outer cores and the heavier p block's d shells are correlated, and other cores are frozen. On 14 small reactions of ours, the local approximation was 0.014 eV (0.6% of their mean size) from canonical CCSD(T) on average, and at most 0.04 eV (3%), and bound every complex a little too weakly.", "charges_and_bond_orders": "Charges, Wiberg's bond orders (both in intrinsic atomic orbitals) and frontier levels are ωB97M-V's in SMD. Atoms are numbered by their lines in that point's own structure, and angles are in degrees.", "free_energies": "A free energy adds to each method's energy the zero-point and thermal terms of a rigid rotor and harmonic oscillator, with Grimme's free-rotor entropy for soft modes, at 1 mol/L. Each state is the lowest arrangement that was found for it, with no symmetry number or entropy of conformers, so values are for one bond. Changes of conformer and of hydrogen bonds, the moves of protons away from an intermediate's centre or within the reactants' and products' complexes, and a metal's uptake of water are all taken to be fast.", "barriers_and_rates": "The barrier is the largest rise in free energy along the path, from the separate reactants, their complex, or any intermediate that is reached before that rise's top. B3LYP-D4, with estimated thermal terms, judges which minima off the path are so reached. But where such a minimum seemed deep enough to raise the barrier, and its way in lay within about 30 kJ/mol of that top, ωB97M-V at 25 °C settles it for all methods. Every method's barrier is along the path that is lowest by ωB97M-V, which needn't be its own lowest. Rates are Eyring's, with no tunnelling or recrossing. The continuum is that of pure water at 25 °C at every temperature, which is a rough stand-in for a hot or concentrated bath, and its own entropy is counted in the energy. Bringing molecules together costs a gas's entropy here, so a barrier from the separate reactants probably grows too fast with temperature, by roughly 15 kJ/mol in 100 K, and these rates give no reliable activation energy."}, "known_errors": "These calculations missed their check against measurements, in every method. On 31 measured rates of molecules in water, ωB97M-V's barriers are 13 kJ/mol (17%) off on average, which is over a hundredfold in rate. It orders 49 of 53 clearly different pairs of molecules' rates rightly, but its differences are about as far off as the measured ones are large. Against 19 etch rates of Si, Ge and their compounds, each taken as one site's barrier, it's 27 kJ/mol (30%) off, and orders only 16 of 21 clear pairs rightly, so it doesn't predict selectivities. Its 22 activation energies are 30 kJ/mol (51%) too low on average. No molecule tested an oxidation, fluoride's attack on Si, or any bond of Si or Ge but Si–O, and nothing tested HfO₂, ZrO₂, a low-k film or any III–V compound but AlN. For Si–Si and Si–H bonds, ωB97M-V's barriers are 4 kJ/mol (5%) off on average against five etch rates of silicon, in baths with no oxidant. Water's own path also runs in such a bath, so a barrier above water's doesn't mean that this etchant slows the step. In our own tests, three new searches in place of the one, with an earlier and less thorough way of following them up, moved 102 barriers by 4 kJ/mol (6%) on average, 13 of them by over 10, and by at most 26. Converging and vibrating the structures again in a triple-zeta basis on every atom moved 21 smaller cases' barriers by 1.2 kJ/mol (1.4%) on average, and by at most 4. The forces leave out the grid's response. Adding it, on a finer grid, moved 34 structures' free energies by 0.3 kJ/mol on average (0.4% of a typical barrier), and by at most 3.", "separate_reactants": {"about": "The zero of every level is the cluster alone at 1 mol/L, and the etchant together with its waters at 1 mol/L, each in the continuum.", "cluster": {"centre": "Si2", "centre's_charge": 1.58, "centre's_neighbours": [{"atoms": "Si2–Si5", "group": "SiH₂(Si), which leaves", "length_ang": 2.338, "bond_order": 0.89, "charge": 0.1}, {"atoms": "Si2–O1", "group": "OH", "length_ang": 1.652, "bond_order": 0.74, "charge": -0.91, "hydrogen_bonds_accepted": 0, "angle_from_the_leaving_atom": 114}, {"atoms": "Si2–O3", "group": "OH", "length_ang": 1.648, "bond_order": 0.73, "charge": -0.92, "hydrogen_bonds_accepted": 0, "angle_from_the_leaving_atom": 113}, {"atoms": "Si2–O4", "group": "OH", "length_ang": 1.645, "bond_order": 0.76, "charge": -0.91, "hydrogen_bonds_accepted": 0, "angle_from_the_leaving_atom": 106}], "highest_filled_eV": -9.724, "lowest_empty_eV": 0.733}, "etchant_with_its_waters": {"molecules": "OH⁻ + 3 H₂O", "highest_filled_eV": -9.85}}, "mechanism": "associative: the centre takes a new group, and the bond breaks afterwards", "lowest_path_found": [{"point": "the reactants' complex", "molecules": "Si₃H₇O₃⁻ + 4 H₂O", "free_energy_at_25_C_kJ_per_mol": {"ωB97M-V": -16.4, "PBE0-D3(BJ)": -20.4, "r²SCAN-D4": -23.8, "LC-ωPBE-D3(BJ)": -10.5, "CCSD(T)": -16.9, "ωB97M-V in C-PCM": -19.2}, "energy_without_thermal_terms_by_ωB97M-V_kJ_per_mol": -94.1, "centre": "Si2", "centre's_charge": 1.56, "centre's_neighbours": [{"atoms": "Si2–Si5", "group": "SiH₂(Si), which leaves", "length_ang": 2.358, "bond_order": 0.82, "charge": 0.03}, {"atoms": "Si2–O1", "group": "OH", "length_ang": 1.661, "bond_order": 0.71, "charge": -0.95, "hydrogen_bonds_accepted": 0, "angle_from_the_leaving_atom": 109}, {"atoms": "Si2–O3", "group": "OH", "length_ang": 1.661, "bond_order": 0.72, "charge": -0.95, "hydrogen_bonds_accepted": 0, "angle_from_the_leaving_atom": 109}, {"atoms": "Si2–O4", "group": "O", "length_ang": 1.597, "bond_order": 0.93, "charge": -1.08, "hydrogen_bonds_accepted": 2, "angle_from_the_leaving_atom": 109}]}, {"point": "saddle 1", "what": "Between the two ends of its descents, Si2–O7 forms.", "unstable_mode_per_cm": "139i", "that_mode_mostly_changes": ["Si2–O7"], "free_energy_at_25_C_kJ_per_mol": {"ωB97M-V": 30.2, "PBE0-D3(BJ)": 35.0, "r²SCAN-D4": 26.8, "LC-ωPBE-D3(BJ)": 39.1, "CCSD(T)": 36.5, "ωB97M-V in C-PCM": 26.7}, "energy_without_thermal_terms_by_ωB97M-V_kJ_per_mol": -48.4, "centre": "Si2", "centre's_charge": 1.53, "centre's_neighbours": [{"atoms": "Si2–Si5", "group": "SiH₂(Si), which leaves", "length_ang": 2.332, "bond_order": 0.88, "charge": 0.12}, {"atoms": "Si2–O1", "group": "OH", "length_ang": 1.67, "bond_order": 0.71, "charge": -0.92, "hydrogen_bonds_accepted": 0, "angle_from_the_leaving_atom": 118}, {"atoms": "Si2–O3", "group": "OH", "length_ang": 1.651, "bond_order": 0.75, "charge": -0.93, "hydrogen_bonds_accepted": 0, "angle_from_the_leaving_atom": 119}, {"atoms": "Si2–O4", "group": "OH", "length_ang": 1.688, "bond_order": 0.68, "charge": -0.94, "hydrogen_bonds_accepted": 0, "angle_from_the_leaving_atom": 99}, {"atoms": "Si2–O7", "group": "OH", "length_ang": 2.444, "bond_order": 0.18, "charge": -0.9, "hydrogen_bonds_accepted": 2, "angle_from_the_leaving_atom": 78}]}, {"point": "intermediate 1", "what": "an adduct", "molecules": "Si₃H₉O₄⁻ + 3 H₂O", "free_energy_at_25_C_kJ_per_mol": {"ωB97M-V": 3.2, "PBE0-D3(BJ)": 10.4, "r²SCAN-D4": 6.9, "LC-ωPBE-D3(BJ)": 10.7, "CCSD(T)": 5.6, "ωB97M-V in C-PCM": 4.9}, "energy_without_thermal_terms_by_ωB97M-V_kJ_per_mol": -78.0, "centre": "Si2", "centre's_charge": 1.55, "centre's_neighbours": [{"atoms": "Si2–Si5", "group": "SiH₂(Si), which leaves", "length_ang": 2.368, "bond_order": 0.83, "charge": 0.06}, {"atoms": "Si2–O1", "group": "OH", "length_ang": 1.698, "bond_order": 0.69, "charge": -0.93, "hydrogen_bonds_accepted": 0, "angle_from_the_leaving_atom": 122}, {"atoms": "Si2–O3", "group": "OH", "length_ang": 1.773, "bond_order": 0.55, "charge": -0.9, "hydrogen_bonds_accepted": 1, "angle_from_the_leaving_atom": 89}, {"atoms": "Si2–O4", "group": "OH", "length_ang": 1.704, "bond_order": 0.65, "charge": -0.89, "hydrogen_bonds_accepted": 1, "angle_from_the_leaving_atom": 121}, {"atoms": "Si2–O8", "group": "OH", "length_ang": 1.817, "bond_order": 0.51, "charge": -0.91, "hydrogen_bonds_accepted": 1, "angle_from_the_leaving_atom": 89}]}, {"point": "saddle 2", "what": "Between the two ends of its descents, Si2–Si5 breaks.", "unstable_mode_per_cm": "124i", "that_mode_mostly_changes": ["Si2–Si5"], "free_energy_at_25_C_kJ_per_mol": {"ωB97M-V": 10.9, "PBE0-D3(BJ)": 17.1, "r²SCAN-D4": 13.8, "LC-ωPBE-D3(BJ)": 30.5, "CCSD(T)": 16.1, "ωB97M-V in C-PCM": 4.7}, "energy_without_thermal_terms_by_ωB97M-V_kJ_per_mol": -66.8, "centre": "Si2", "centre's_charge": 1.76, "centre's_neighbours": [{"atoms": "Si2–Si5", "group": "SiH₂(Si), which leaves", "length_ang": 2.884, "bond_order": 0.43, "charge": -0.25}, {"atoms": "Si2–O1", "group": "OH", "length_ang": 1.676, "bond_order": 0.69, "charge": -0.88, "hydrogen_bonds_accepted": 1, "angle_from_the_leaving_atom": 85}, {"atoms": "Si2–O3", "group": "OH", "length_ang": 1.668, "bond_order": 0.72, "charge": -0.91, "hydrogen_bonds_accepted": 0, "angle_from_the_leaving_atom": 88}, {"atoms": "Si2–O4", "group": "OH", "length_ang": 1.704, "bond_order": 0.61, "charge": -0.9, "hydrogen_bonds_accepted": 1, "angle_from_the_leaving_atom": 176}, {"atoms": "Si2–O7", "group": "OH", "length_ang": 1.679, "bond_order": 0.69, "charge": -0.88, "hydrogen_bonds_accepted": 1, "angle_from_the_leaving_atom": 85}]}, {"point": "intermediate 2", "what": "an intermediate with the bond broken and a new group on the centre", "molecules": "SiH₄O₄ + Si₂H₅⁻ + 3 H₂O", "free_energy_at_25_C_kJ_per_mol": {"ωB97M-V": -35.5, "PBE0-D3(BJ)": -27.9, "r²SCAN-D4": -34.2, "LC-ωPBE-D3(BJ)": -8.0, "CCSD(T)": -28.9, "ωB97M-V in C-PCM": -42.5}, "energy_without_thermal_terms_by_ωB97M-V_kJ_per_mol": -110.4, "centre": "Si2", "centre's_charge": 1.93, "centre's_neighbours": [{"atoms": "Si2–Si5", "group": "SiH₂(Si), which leaves", "length_ang": 4.233, "bond_order": 0, "charge": -0.34}, {"atoms": "Si2–O1", "group": "OH", "length_ang": 1.644, "bond_order": 0.73, "charge": -0.92, "hydrogen_bonds_accepted": 1, "angle_from_the_leaving_atom": 44}, {"atoms": "Si2–O3", "group": "OH", "length_ang": 1.633, "bond_order": 0.76, "charge": -0.95, "hydrogen_bonds_accepted": 0, "angle_from_the_leaving_atom": 150}, {"atoms": "Si2–O4", "group": "OH", "length_ang": 1.641, "bond_order": 0.74, "charge": -0.92, "hydrogen_bonds_accepted": 0, "angle_from_the_leaving_atom": 93}, {"atoms": "Si2–O7", "group": "OH", "length_ang": 1.632, "bond_order": 0.76, "charge": -0.95, "hydrogen_bonds_accepted": 0, "angle_from_the_leaving_atom": 79}]}, {"point": "saddle 3", "what": "Between the two ends of its descents, H12 moves from O3 to Si5.", "unstable_mode_per_cm": "1082i", "that_mode_mostly_changes": ["O3–H12", "Si5–H12"], "free_energy_at_25_C_kJ_per_mol": {"ωB97M-V": -23.6, "PBE0-D3(BJ)": -20.3, "r²SCAN-D4": -33.5, "LC-ωPBE-D3(BJ)": -3.2, "CCSD(T)": -16.1, "ωB97M-V in C-PCM": -29.4}, "energy_without_thermal_terms_by_ωB97M-V_kJ_per_mol": -85.6, "centre": "Si2", "centre's_charge": 1.91, "centre's_neighbours": [{"atoms": "Si2–Si5", "group": "SiH₂(Si), which leaves", "length_ang": 4.055, "bond_order": 0, "charge": -0.11}, {"atoms": "Si2–O1", "group": "OH", "length_ang": 1.65, "bond_order": 0.73, "charge": -0.92, "hydrogen_bonds_accepted": 0, "angle_from_the_leaving_atom": 94}, {"atoms": "Si2–O3", "group": "OH", "length_ang": 1.607, "bond_order": 0.85, "charge": -1.0, "hydrogen_bonds_accepted": 1, "angle_from_the_leaving_atom": 43}, {"atoms": "Si2–O4", "group": "OH", "length_ang": 1.64, "bond_order": 0.76, "charge": -0.94, "hydrogen_bonds_accepted": 0, "angle_from_the_leaving_atom": 154}, {"atoms": "Si2–O10", "group": "OH", "length_ang": 1.662, "bond_order": 0.68, "charge": -0.9, "hydrogen_bonds_accepted": 1, "angle_from_the_leaving_atom": 78}], "other_changing_bonds": [{"atoms": "O3–H12", "length_ang": 1.243, "bond_order": 0.38}, {"atoms": "Si5–H12", "length_ang": 1.84, "bond_order": 0.54}]}, {"point": "the products' complex", "molecules": "SiH₃O₄⁻ + Si₂H₆ + 3 H₂O", "free_energy_at_25_C_kJ_per_mol": {"ωB97M-V": -116.9, "PBE0-D3(BJ)": -96.6, "r²SCAN-D4": -111.1, "LC-ωPBE-D3(BJ)": -101.6, "CCSD(T)": -112.8, "ωB97M-V in C-PCM": -110.9}, "energy_without_thermal_terms_by_ωB97M-V_kJ_per_mol": -185.5, "centre": "Si2", "centre's_charge": 1.88, "centre's_neighbours": [{"atoms": "Si2–Si5", "group": "SiH₃(Si), which leaves", "length_ang": 4.227, "bond_order": 0, "charge": 0.39}, {"atoms": "Si2–O1", "group": "OH", "length_ang": 1.666, "bond_order": 0.69, "charge": -0.93, "hydrogen_bonds_accepted": 0}, {"atoms": "Si2–O3", "group": "O", "length_ang": 1.583, "bond_order": 0.96, "charge": -1.09, "hydrogen_bonds_accepted": 2}, {"atoms": "Si2–O4", "group": "OH", "length_ang": 1.654, "bond_order": 0.72, "charge": -0.96, "hydrogen_bonds_accepted": 0}, {"atoms": "Si2–O10", "group": "OH", "length_ang": 1.665, "bond_order": 0.69, "charge": -0.94, "hydrogen_bonds_accepted": 0}]}], "barrier": {"at_25_C_kJ_per_mol": {"ωB97M-V": 46.6, "PBE0-D3(BJ)": 55.4, "r²SCAN-D4": 50.5, "LC-ωPBE-D3(BJ)": 49.5, "CCSD(T)": 53.4, "ωB97M-V in C-PCM": 45.9}, "range_over_the_methods_kJ_per_mol": 9.5, "that_range_as_percent_of_ωB97M-V's_barrier": 20, "by_ωB97M-V_it_runs": "from the reactants' complex to saddle 1", "its_parts_by_ωB97M-V_kJ_per_mol": {"energy_in_a_vacuum": 24.4, "the_continuum": 21.3, "zero_point_energy": -3.3, "thermal_enthalpy": -2.4, "minus_T_times_entropy": 6.5}, "the_same_rise_by_the_structures'_B3LYP-D4_kJ_per_mol": 63.1}, "rates": [{"celsius": 25, "barrier_by_ωB97M-V_kJ_per_mol": 46.6, "log10_of_the_rate_per_second_with_1_mol_per_L_of_etchant": {"ωB97M-V": 4.6, "PBE0-D3(BJ)": 3.1, "r²SCAN-D4": 3.9, "LC-ωPBE-D3(BJ)": 4.1, "CCSD(T)": 3.4, "ωB97M-V in C-PCM": 4.8}, "log10_of_the_dilute_rate_constant_from_the_separate_reactants_by_ωB97M-V_L_per_mol_s": 7.5}, {"celsius": 80, "barrier_by_ωB97M-V_kJ_per_mol": 47.6, "log10_of_the_rate_per_second_with_1_mol_per_L_of_etchant": {"ωB97M-V": 5.8, "PBE0-D3(BJ)": 4.5, "r²SCAN-D4": 5.2, "LC-ωPBE-D3(BJ)": 5.3, "CCSD(T)": 4.8, "ωB97M-V in C-PCM": 5.9}}], "net_reaction": {"about": "That bond's reaction with the neutral reagent, between separate molecules in the continuum with no explicit water, each at 1 mol/L but for water, which is pure. Against eight measured equilibria, ωB97M-V's net reactions are 28 kJ/mol (109%) too favourable for the four in which HF replaces a borate's OH, and 6 (47%) off on average for the rest.", "smiles": "O + O[Si](O)(O)[SiH2][SiH3] >> O[Si](O)(O)O + [SiH3][SiH3]", "free_energy_at_25_C_kJ_per_mol": {"ωB97M-V": -126.5, "PBE0-D3(BJ)": -107.1, "r²SCAN-D4": -121.6, "LC-ωPBE-D3(BJ)": -112.6, "CCSD(T)": -123.1, "ωB97M-V in C-PCM": -130.4}, "energy_without_thermal_terms_by_ωB97M-V_kJ_per_mol": -108.6}, "starts_in_the_search": 9068, "series": ["Si(OH)₃ bound to a larger piece of Si or SiGe, in which what changes is the group that leaves", "Si(OH)₃–SiH₂SiH₃ with each etchant"], "structures_ang": {"the separate cluster": ["O 2.180 -1.442 1.028", "Si 0.736 -1.077 0.314", "O 0.755 -1.881 -1.124", "O -0.550 -1.657 1.159", "Si 0.355 1.218 0.075", "Si -1.816 1.580 -0.737", "H 2.415 -1.001 1.859", "H 1.518 -1.772 -1.714", "H -0.587 -2.600 1.388", "H 0.531 1.905 1.384", "H 1.355 1.771 -0.880", "H -2.069 3.025 -0.982", "H -2.816 1.085 0.245", "H -2.006 0.845 -2.016"], "the reactants' complex": ["O 0.178 1.028 -2.176", "Si 0.487 -0.164 -1.060", "O 1.403 -1.221 -1.956", "O -0.819 -0.811 -0.407", "Si 1.814 0.746 0.664", "Si 0.597 2.284 1.956", "O -2.717 0.815 0.341", "O -1.750 2.781 -1.278", "O -0.668 -3.233 0.546", "O 1.753 -3.621 -0.639", "H -0.484 1.707 -1.895", "H 1.586 -2.093 -1.531", "H -1.984 0.160 0.091", "H 2.284 -0.321 1.600", "H 3.043 1.445 0.181", "H 1.395 2.851 3.079", "H -0.607 1.636 2.546", "H 0.126 3.426 1.123", "H -2.580 1.003 1.281", "H -2.160 2.151 -0.629", "H -1.332 3.464 -0.732", "H -1.386 -3.746 0.148", "H -0.771 -2.293 0.177", "H 1.730 -4.385 -1.235", "H 0.865 -3.609 -0.195"], "saddle 1": ["O 1.640 0.919 1.316", "Si 0.246 1.452 0.566", "O -1.143 1.180 1.414", "O 0.429 3.115 0.796", "Si 0.160 1.400 -1.765", "Si 2.153 0.504 -2.618", "O 0.151 -0.946 0.105", "O -2.133 -1.734 -0.790", "O -0.004 -2.268 2.333", "O -2.546 -1.199 1.905", "H 1.682 -0.050 1.280", "H -1.542 0.286 1.511", "H 0.533 3.410 1.713", "H 0.026 2.768 -2.354", "H -0.991 0.612 -2.280", "H 3.313 1.334 -2.193", "H 2.159 0.448 -4.107", "H 2.379 -0.879 -2.114", "H 0.874 -1.258 -0.458", "H -2.471 -1.048 -1.384", "H -1.202 -1.410 -0.510", "H 0.485 -1.767 3.002", "H 0.136 -1.758 1.460", "H -2.594 -1.441 0.952", "H -1.740 -1.671 2.217"], "intermediate 1": ["O -2.726 -0.752 1.476", "Si -1.325 -0.296 0.632", "O -0.617 0.358 2.120", "O -1.339 1.257 -0.068", "Si 0.546 -1.732 0.413", "Si 2.163 -0.815 -1.026", "O 1.829 1.445 2.369", "O -1.971 -0.944 -0.938", "O 0.945 2.830 0.058", "O -1.316 0.016 -3.374", "H -3.409 -1.109 0.892", "H -2.044 -1.908 -0.971", "H -1.701 1.277 -0.966", "H 1.271 -2.074 1.675", "H 0.160 -3.039 -0.202", "H 3.141 -1.834 -1.505", "H 2.945 0.256 -0.351", "H 1.536 -0.212 -2.235", "H 0.952 0.976 2.287", "H 1.395 2.432 0.833", "H 2.497 0.768 2.187", "H -1.171 1.028 2.551", "H 0.121 2.295 -0.016", "H -1.525 -0.367 -2.481", "H -0.356 0.144 -3.362"], "saddle 2": ["O 0.662 0.142 1.232", "Si -0.404 1.225 0.527", "O -0.366 2.841 0.939", "O -1.642 0.794 1.617", "Si 1.768 1.754 -1.295", "Si 2.270 -0.213 -2.490", "O -1.258 0.784 -0.850", "O -0.164 -2.557 1.262", "O -1.534 -2.047 -1.151", "O -2.284 -1.581 2.779", "H 1.566 0.173 0.889", "H 0.264 3.364 0.423", "H -2.481 1.252 1.470", "H 1.626 2.763 -2.413", "H 3.127 2.124 -0.742", "H 3.419 -0.179 -3.450", "H 1.093 -0.663 -3.294", "H 2.568 -1.340 -1.553", "H -0.842 1.034 -1.687", "H 0.249 -1.667 1.236", "H -0.925 -2.408 1.868", "H -1.506 -1.070 -1.100", "H -1.057 -2.327 -0.338", "H -2.099 -1.500 3.727", "H -2.048 -0.698 2.395"], "intermediate 2": ["O 0.226 1.275 0.916", "Si -0.058 0.326 2.227", "O 1.367 0.124 2.997", "O -1.119 0.986 3.290", "Si -2.267 1.594 -1.154", "Si -1.913 0.087 -2.939", "O -0.781 -1.072 1.793", "O 1.948 -0.060 -0.782", "O 0.154 -2.147 -0.512", "O 3.415 -0.753 1.447", "H -0.572 1.442 0.301", "H 2.141 -0.206 2.469", "H -0.537 -2.065 -1.189", "H -2.625 2.807 -2.003", "H -3.688 1.153 -0.821", "H -2.908 -0.005 -4.059", "H -0.605 0.329 -3.631", "H -1.805 -1.331 -2.453", "H -0.472 -1.501 0.950", "H 2.231 0.390 -1.593", "H 1.376 0.578 -0.292", "H 0.823 -1.465 -0.758", "H -0.859 1.797 3.751", "H 3.498 -1.718 1.488", "H 3.029 -0.566 0.559"], "saddle 3": ["O 2.180 -1.874 -1.327", "Si 1.633 -0.402 -0.821", "O 0.302 0.120 -1.555", "O 2.888 0.641 -0.980", "Si -2.273 -1.478 -0.997", "Si -2.344 -2.297 1.212", "O -0.458 2.519 -0.452", "O -0.421 1.202 2.027", "O 2.182 3.238 -0.545", "O 1.253 -0.637 0.780", "H 2.536 -1.940 -2.225", "H -0.740 -0.530 -1.365", "H 2.691 1.601 -0.822", "H -2.539 -2.737 -1.793", "H -3.608 -0.776 -1.100", "H -2.313 -1.180 2.208", "H -1.153 -3.144 1.527", "H -3.531 -3.125 1.592", "H 1.203 3.097 -0.464", "H 0.159 0.507 1.641", "H -0.563 2.186 0.467", "H -1.242 0.738 2.249", "H 2.466 3.546 0.330", "H -0.258 1.691 -0.955", "H 1.950 -0.965 1.368"], "the products' complex": ["O 2.514 1.604 -0.859", "Si 1.089 1.974 -0.081", "O 0.666 0.952 1.052", "O -0.026 2.156 -1.288", "Si -0.077 -1.809 -1.564", "Si -0.614 -2.967 0.406", "O 2.278 -1.048 1.650", "O -1.802 0.805 1.831", "O -2.621 1.503 -0.652", "O 1.404 3.462 0.595", "H 2.505 0.799 -1.397", "H 1.668 -0.288 1.399", "H -0.967 1.939 -1.075", "H 1.240 -1.132 -1.465", "H -0.013 -2.781 -2.689", "H -0.880 -2.048 1.540", "H -1.839 -3.779 0.170", "H 0.487 -3.891 0.784", "H -1.122 -0.804 -1.880", "H -0.822 0.838 1.557", "H -2.429 1.187 0.271", "H -1.970 -0.120 2.064", "H -2.818 0.697 -1.154", "H 2.549 -1.433 0.805", "H 1.598 4.185 -0.019"]}, "run_times": ["search by a learned potential (OrbMol-v2) plus a model of solvation (25 atoms): 881 s on 32 vCPUs (Intel Xeon).", "convergence of saddles, with the descents to their ends, by B3LYP-D4 in C-PCM water, in PySCF, 3 runs (25 atoms): 534 to 659 s each on 8 vCPUs (AMD EPYC).", "relaxation of the lowest candidates by B3LYP-D4 in C-PCM water, in PySCF, 4 runs (25 atoms): 336 to 450 s each on 8 vCPUs (AMD EPYC, Intel Xeon).", "vibrations by B3LYP-D4 in C-PCM water, in PySCF, 8 runs (14 to 25 atoms): 141 to 806 s each on 16 vCPUs (AMD EPYC, Intel Xeon).", "search by a learned potential (OrbMol-v2) plus a model of solvation, 2 runs (11 to 14 atoms): 148 to 298 s each on 16 vCPUs (AMD EPYC).", "relaxation of the lowest candidates by B3LYP-D4 in C-PCM water, in PySCF, 5 runs (3 to 14 atoms): 16 to 273 s each on 4 vCPUs (AMD EPYC).", "vibrations by B3LYP-D4 in C-PCM water, in PySCF, 4 runs (3 to 11 atoms): 7 to 101 s each on 4 vCPUs (AMD EPYC).", "search by a learned potential (OrbMol-v2) plus a model of solvation, 3 runs (3 to 9 atoms): 10 to 208 s each on 4 vCPUs (AMD EPYC).", "def2-TZVPD single points in PySCF, in four functionals in SMD water, and in ωB97M-V also in C-PCM and a vacuum, 12 runs (3 to 25 atoms): 18 to 951 s each on 4 vCPUs (AMD EPYC, Intel Xeon)."]}